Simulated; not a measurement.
{"title": "Selective deposition: MoO₂Cl₂ [dichlorodioxomolybdenum] on a layer of the inhibitor Hacac [acetylacetone (enol)] on bare TiN(100)", "layer": {"each_molecule_binds_by": "Hacac → C₅H₇O₂* + ½ H₂", "molecules_in_the_full_cell": 6, "molecules_per_nm2": 3.4, "note": "The layer is taken as given here, whether or not it would form and last at a process's temperature."}, "notation": "A star marks what is bound to the surface, and an inhibitor's group is written as its formula in square brackets.", "series": [{"series": "Selective deposition: MoO₂Cl₂ [dichlorodioxomolybdenum] on a layer of Hacac [acetylacetone (enol)] on each surface", "what_changes": "the surface"}, {"series": "Selective deposition: each precursor on a layer of Hacac [acetylacetone (enol)] on bare TiN(100)", "what_changes": "the precursor"}, {"series": "Selective deposition: MoO₂Cl₂ [dichlorodioxomolybdenum] on a layer of each inhibitor on bare TiN(100)", "what_changes": "the inhibitor"}], "method": {"slab": "The slab was cut from the bulk crystal, with 4 atomic layers. The lowest 2 are held at the bulk's places. Its pattern was then repeated in a wider cell. Learned potentials proposed the layer's packing. For this record DFT relaxed all but the 80 held atoms of the slab's 244 (Ti₈₀C₃₀H₄₂N₈₀O₁₂), in a periodic cell of 13.36 by 13.36 Å at 90° (1.78 nm²) that is 30 Å high. Those atoms and that height are the full layer's.", "dft": "Plane-wave PAW DFT, with a cutoff of 540 eV (around which the plane waves fade out), a 2×2 mesh of k-points shifted from Γ by 0.5 and 0.5 of a step, Gaussian smearing of 0.2 eV and a dipole correction. Each gas is one molecule in a box, at the same cutoff. Structures were converged on r²SCAN+rVV10's own forces, to 0.05 eV/Å, or at worst 0.1, unless a doubt says otherwise, by our optimiser, in which a learned potential only chooses the next point. Each energy is then a single point with a search for lower electronic states, magnetic ones included. The values in optB88-vdW and rev-vdW-DF2 are such single points on r²SCAN+rVV10's structures, and not those methods' own minima or saddles.", "search": "The structures were proposed by the potential PET-MAD (PET-MAD-S 1.6, learned from r²SCAN without spin), with D3(BJ) added. For binding, the whole precursor was dropped on the layer from up to 22 starts, and the lowest were briefly annealed with the layer. A reaction's own start counts as bound too, unless the potential's way in to it has a hump that would hinder it. A lower start behind such a hump is noted, or listed as a reaction if it binds by over 1.8 eV. Each search's energies count from the lowest, in DFT, of a few forms of the layer alone, among them any lower one that it had itself made. These reactions were searched, unless a note says otherwise: the sort that is fastest on the clean face and up to two others, at the roomiest places that the layer leaves, and the likeliest of a few sorts of attack on the inhibitor. For each, the precursor was lowered into the layer from up to 22 starts, held with its bonds half made, and annealed. The lowest structures were climbed to saddles, or scanned along those bonds. Where the top was low, the precursor was also drawn back out by stages, to look for a higher point on its way in. DFT then converged the best path's top and its products, but didn't follow the path between them. A saddle has a negative curvature in DFT along the reacting bonds, and may have soft unstable motions besides. Where none was reached, the top is a structure that springs held, without the springs' energy, which can lie above or below the true saddle. Where the way in has a top too, the values are for the one whose free energy at 500 K is estimated to be higher, and each rate takes whichever is higher by its own method and temperature. A second learned potential also annealed some of the best structures, and its structure is used where DFT found that clearly lower. A lower pose or path, or another reaction altogether, may exist.", "states": "All of these are r²SCAN+rVV10's, unless a key names another method. An atom's number is its place in the cell, and a bonded neighbour is any atom within about 1.3 times the sum of the covalent radii, which at a saddle can be a mere contact. Energies count from the surface before the step, with any arriving gas far away. Atoms' moments are Hirshfeld's. The dipole is the whole cell's, and is positive where its positive end is on top. The room above a site is the mean distance to the inhibitors' nearest heavy atom from points 1.5, 3 and 4.5 Å above it, each counted up to 6 Å. Positions are those of the precursor and the atoms that hold it, with the vacuum along +z.", "rates": "Rates are by transition-state theory, from each named method's energies on r²SCAN+rVV10's structures, with a value for each temperature. The spread is the range of the methods' logarithms. rev-vdW-DF2 and optB88-vdW are close kin, so their agreement shows little. Gases are ideal, with their translation, rigid rotation, symmetry number and spin. Vibrations from the clean face are r²SCAN+rVV10's harmonic ones for the same sort of state without the inhibitor, so they leave out any entropy that crowding takes. Estimated vibrations come from a rule of ours, which turns a gas's rigid motions into soft vibrations and is fitted to calculated ones, so their prefactors are only typical ones. On 919 calculated states, most of them outside that fit, it misses the free energy's thermal part by 12% on average (about 13-fold in a rate at 280 °C), and by far more with bulky ligands, so it's shifted to match a like calculated state where there is one. Every site is taken to cover 0.2 nm², to match the calculated one, to ignore its neighbours and to trap each molecule that strikes it while it's empty. Desorption follows from that by detailed balance. “At once” marks a constant over kT/h, about 10¹³ s⁻¹, where this theory fails and no spread is given. A reaction's rate is how fast an unreacted site is converted for good, if that were its only reaction. A product can fall back until its by-product leaves, or until a further step uses it up, which is assumed to take a second. Only the time that a site spends unreacted is counted, unless a reaction's note says otherwise, so a rate can exceed that step's. The rate includes the wait for a molecule, so it can't exceed the collisions, and methods that all reach that limit may still differ on the barrier. Tunnelling, other conformers and a weakly bound molecule's free gliding are left out, so the spread isn't the whole error. These are single steps on an ideal face, and not rates of growth. An unbonded top on the way in has a loose molecule's estimate, plus 0.14 eV at 500 K, which is the mean excess of six such tops' own vibrations on oxides."}, "known_errors": ["This method's transition states missed our check against measurements: r²SCAN+rVV10 put 18 of 19, mostly of small molecules on silicon and metals, lower against the gas than experiments do, and was off by 0.38 eV on average (76% of their mean size, or 3.7 decades in a rate at 250 °C), and rev-vdW-DF2 by 0.30 eV (59%). A second check judged r²SCAN+rVV10's mean errors by pass marks that we fixed beforehand. Its measurements are mostly of small molecules, and its desorptions mostly of weakly bound ones, near 200 K. The 55 free-energy barriers to desorption from metals were 22% off, mostly too high, which passes, but is no better than guessing one value for all (rev-vdW-DF2 was 30% off, mostly too low, and misses). Without Au and Ag r²SCAN+rVV10's error is 32%, which would miss. The 31 on bare oxides and graphite were 18% off, which passes (rev-vdW-DF2 was 29% off, and misses). The 20 prefactors of desorption were 1.5 decades off, mostly too high, which only just passes, but is no better than guessing one value for all. The 16 free-energy barriers to a first reaction on metals were 26% off, mostly too low, which misses (rev-vdW-DF2 was 26% off, mostly too low, and misses). The 14 free-energy barriers to a layer's decomposition on metals were 51% off, mostly too high, which misses, and is no better than guessing one value for all (rev-vdW-DF2 was 50% off, and misses). The worst was four times too high, in a perfect layer that left its fragments no free site, and 3 more layers gave no value. The 10 chances that a precursor reacts at a collision were 4.2 decades off, too high in 8, which misses, and is no better than guessing one value for all (rev-vdW-DF2 was 4.0 decades off, too high in 8, and misses). About half of those references are our estimates from the dose that saturates a face, whereas the calculation is for its best site. The 12 chances that H₂ or CH₄ reacts at a collision with a metal were 1.6 decades off, too high in 12, which passes (rev-vdW-DF2 was 1.0 decades off, too high in 10, and passes). The 43 full layers' densities were 27% off, which misses. On metals the outcome was right for 42 of 43 molecules that react on heating, and 18 of 27 that leave whole, which misses. Another 5 of its slowest cases hadn't ended. No rate was checked for a precursor of Mo, Ru or Hf, on a native oxide, or for any precursor on a layer.", "The layer is one packing in a small periodic cell, on an ideal slab, and a missing molecule repeats in every cell. A real layer has a range of gaps, and boundaries and dirt, and can spread aside to make room. A co-reactant can also change it, as by hydrolysing a silane's remaining ligands. So these numbers don't say whether a real film grows. No barrier in a layer has been checked against a measurement.", "Forty cases on layers were searched again, from another seed and with twice the effort. In r²SCAN+rVV10, 76 bound states moved by 0.06 eV on average (5% of the binding), and three were lower by 0.2 to 0.9 eV. 126 reactions' tops moved by 0.15 eV (13% of their mean distance from the gas's level): 12 were lower by 0.2 to 1.3 eV, and 14 higher by 0.2 to 1.0. So the fastest rate at 250 °C moved over a hundredfold on 17 of 75 faces. Both searches share their potentials and their rules for sites, and can miss the same path.", "Outside the rates, energies are electronic ones, extrapolated to no smearing, with no zero-point, thermal or entropy terms and no spin–orbit coupling. They hold for this slab and coverage, and the slab's size wasn't varied for this case.", "These are calculated steps on ideal slabs, and no forecast of whether or where a film grows, even where the methods agree. A rule that we built on such steps called 22 of 50 published cases of selective deposition rightly (44%), where always saying “no selectivity” gets 25."], "on_the_full_layer": {"the_layer_alone": {"room_above_the_roomiest_site_Å": 2.5, "work_function_eV": 2.56, "dipole_e_Å": -0.05}, "binding": {"doubts": ["Some of these results are doubtful; see the notes after them."], "value": {"quantity": "adsorption energy of the whole precursor, which is negative where it binds", "eV": {"r²SCAN+rVV10": -1.09, "optB88-vdW": -1.07, "rev-vdW-DF2": -0.88}, "agreement": "The slab's 3 methods with dispersion agree on the sign, and span 0.21 eV, or 19% of r²SCAN+rVV10's value."}, "held_by": "the charge that it has traded with the surface, with no bond or hydrogen bond, going by distances", "shortest_distances_Å": {"its O to an inhibitor's H": 2.27}, "height_of_its_Mo_above_the_undisturbed_layer's_highest_heavy_atom_Å": 2.8, "bader_charge_of_the_bound_molecule_e": -0.67, "notes_on_the_results": {"doubts": ["The bound precursor is partly or wholly an ion, with no bond to the face or the layer. Such ions repel, so this binding holds only for about one to a cell, and doesn't show that they would fill the sites. No hybrid checked that transfer of charge, which semilocal functionals tend to overstate."]}}, "reactions": [{"sort": "scission of its Mo–Cl bond", "equation": "MoO₂Cl₂ → MoO₂Cl* + Cl*", "outcome": "DFT converged a saddle, which in the learned potential leads from the whole precursor to the products. On the way in between the inhibitors, the potential found no hump that lay above both its own top of the reaction and a level 1.1 eV under the gas.", "values": [{"quantity": "energy of the saddle, from the layer and the gas apart", "eV": {"r²SCAN+rVV10": 0.13, "optB88-vdW": 0.34, "rev-vdW-DF2": 0.59}, "agreement": "The slab's 3 methods with dispersion agree on the sign, and span 0.46 eV, or 354% of r²SCAN+rVV10's value."}, {"quantity": "barrier, from the bound precursor to the saddle", "eV": {"r²SCAN+rVV10": 1.22, "optB88-vdW": 1.4, "rev-vdW-DF2": 1.47}, "agreement": "The slab's 3 methods with dispersion span 0.25 eV, or 20% of r²SCAN+rVV10's value."}, {"quantity": "that top less the same reaction's on the clean face, each from its own reactants apart, in its own cell and at its own best site, which needn't be the same one", "eV": {"r²SCAN+rVV10": 4.08, "optB88-vdW": 3.82, "rev-vdW-DF2": 3.84}, "agreement": "The slab's 3 methods with dispersion agree on the sign, and span 0.26 eV, or 6% of r²SCAN+rVV10's value."}, {"quantity": "reaction energy with all the products on the surface, from the layer and the gas apart", "eV": {"r²SCAN+rVV10": -1.07, "optB88-vdW": -0.87, "rev-vdW-DF2": -0.62}, "agreement": "The slab's 3 methods with dispersion agree on the sign, and span 0.45 eV, or 42% of r²SCAN+rVV10's value."}], "states": [{"state": "the reaction's top", "energy_eV": 0.13, "lengths_Å": {"Mo245–Cl248": 3.45, "Cl248–Ti140": 2.35}, "height_of_its_Mo_above_the_undisturbed_layer's_highest_heavy_atom_Å": 0.9, "bonded_neighbours_Å": {"Ti140": "N142 2.10, N158 2.12, N146 2.13, N145 2.13, N120 2.15, Cl248 2.35", "Mo245": "O246 1.69, O247 1.71, C190 2.29, C192 2.37, Cl249 2.36", "Cl248": "Ti140 2.35"}, "bader_charges_e": {"Ti140": 1.96, "Mo245": 2.26, "Cl248": -0.67}, "work_function_eV": 3.69, "dipole_e_Å": -1.18}, {"state": "the products on the surface", "energy_eV": -1.07, "lengths_Å": {"Mo245–Cl248": 4.51, "Cl248–Ti140": 2.3}, "height_of_its_Mo_above_the_undisturbed_layer's_highest_heavy_atom_Å": 1.0, "bonded_neighbours_Å": {"Ti140": "N142 2.11, N158 2.12, N146 2.13, N145 2.14, N120 2.15, Cl248 2.30", "Mo245": "O246 1.70, O247 1.71, C190 2.25, C192 2.31, Cl249 2.34", "Cl248": "Ti140 2.30"}, "bader_charges_e": {"Ti140": 1.97, "Mo245": 2.24, "Cl248": -0.63}, "work_function_eV": 3.82, "dipole_e_Å": -1.31}], "positions_Å": {"the reaction's top": "N120 10.69 5.34 10.27; Ti140 10.67 5.36 12.42; N142 8.68 6.02 12.29; N145 10.02 3.33 12.31; N146 12.68 4.66 12.32; N158 11.35 7.36 12.36; C190 7.20 4.09 15.62; C192 6.30 5.19 16.02; Mo245 8.25 5.11 17.38; O246 7.29 4.48 18.62; O247 8.27 6.82 17.40; Cl248 10.51 5.23 14.77; Cl249 10.39 4.80 18.32"}}, {"sort": "an attack at the O that anchors the inhibitor, with a ligand going to the face's Ti", "equation": "[C₅H₇O₂]* + MoO₂Cl₂ → Cl* + [C₅H₇O₂]MoO₂Cl*", "outcome": "Its products didn't keep their bonds as DFT relaxed them."}], "rates": {"celsius": [250, 400, 550], "gas_pressure_Pa": 10, "log10_collisions_with_a_site_per_second": [4.2, 4.2, 4.1], "the_whole_molecule": {"vibrations": "estimated", "entropy_of_adsorption_J_per_mol_K_at_400_C_and_1_bar": -163, "desorption": {"log10_prefactor_per_second_at_400_C": 16.4, "arrhenius_activation_energy_eV_at_400_C": {"r²SCAN+rVV10": 0.95, "rev-vdW-DF2": 0.73, "optB88-vdW": 0.92}, "log10_rate_constant_per_second": {"r²SCAN+rVV10": [7.3, 9.3, 10.6], "rev-vdW-DF2": [9.3, 11.0, 11.9], "optB88-vdW": [7.5, 9.5, 10.8], "spread": [2.0, 1.7, 1.3]}}, "log10_share_of_sites_taken_if_it_did_not_react": {"r²SCAN+rVV10": [-3.0, -5.2, -6.5], "rev-vdW-DF2": [-5.1, -6.8, -7.8], "optB88-vdW": [-3.3, -5.4, -6.7], "spread": [2.1, 1.6, 1.3]}}, "reactions": [{"equation": "MoO₂Cl₂ → MoO₂Cl* + Cl*", "note": "By r²SCAN+rVV10 at 250 °C its product mostly falls back, so its rate rests on the assumed further step, and would be higher if that is quicker.", "vibrations": "from the clean face and estimated", "over_its_transition_state_from_the_bound_molecule": {"log10_prefactor_per_second_at_400_C": 10.5, "arrhenius_activation_energy_eV_at_400_C": {"r²SCAN+rVV10": 1.21, "rev-vdW-DF2": 1.45, "optB88-vdW": 1.39}, "log10_rate_constant_per_second": {"r²SCAN+rVV10": [-1.1, 1.5, 3.2], "rev-vdW-DF2": [-3.4, -0.3, 1.7], "optB88-vdW": [-2.8, 0.2, 2.1], "spread": [2.3, 1.8, 1.5]}}, "log10_reverse_rate_constant_per_second": {"r²SCAN+rVV10": [0.6, 3.2, 4.8], "rev-vdW-DF2": [0.5, 3.1, 4.7], "optB88-vdW": [0.6, 3.2, 4.8], "spread": [0.1, 0.1, 0.1]}, "log10_rate_of_first_reaching_its_product_per_site_per_second": {"r²SCAN+rVV10": [-4.1, -3.7, -3.3], "rev-vdW-DF2": [-8.6, -7.1, -6.2], "optB88-vdW": [-6.1, -5.2, -4.6], "spread": [4.5, 3.4, 2.9]}, "log10_rate_per_site_per_second": {"r²SCAN+rVV10": [-4.8, -6.8, -8.1], "rev-vdW-DF2": [-9.2, -10.2, -10.9], "optB88-vdW": [-6.8, -8.4, -9.4], "spread": [4.4, 3.4, 2.8]}}]}}, "on_the_layer_with_one_molecule_missing": {"the_layer_alone": {"room_above_the_roomiest_site_Å": 2.8, "work_function_eV": 2.59, "dipole_e_Å": -0.06}, "binding": {"doubts": ["Some of these results are doubtful; see the notes after them."], "value": {"quantity": "adsorption energy of the whole precursor, which is negative where it binds", "eV": {"r²SCAN+rVV10": -1.14, "optB88-vdW": -1.07, "rev-vdW-DF2": -0.86}, "agreement": "The slab's 3 methods with dispersion agree on the sign, and span 0.28 eV, or 25% of r²SCAN+rVV10's value."}, "held_by": "the charge that it has traded with the surface, with no bond or hydrogen bond, going by distances", "shortest_distances_Å": {"its Cl to an inhibitor's H": 2.69}, "height_of_its_Mo_above_the_undisturbed_layer's_highest_heavy_atom_Å": 1.7, "bader_charge_of_the_bound_molecule_e": -0.71, "notes_on_the_results": {"doubts": ["The whole precursor binds more strongly once it has entered between the inhibitors, which is listed as a reaction.", "The bound precursor is partly or wholly an ion, with no bond to the face or the layer. Such ions repel, so this binding holds only for about one to a cell, and doesn't show that they would fill the sites. No hybrid checked that transfer of charge, which semilocal functionals tend to overstate."]}}, "reactions": [{"sort": "scission of its Mo–Cl bond", "equation": "MoO₂Cl₂ → MoO₂Cl* + Cl*"}, {"sort": "the whole precursor's entry between the inhibitors, to bind there", "equation": "MoO₂Cl₂ → MoO₂Cl₂*, between the inhibitors"}], "not_searched": ["No further reaction was searched, since in the learned potential the precursor reacts freely with the face itself."], "rates": {"celsius": [250, 400, 550], "gas_pressure_Pa": 10, "log10_collisions_with_a_site_per_second": [4.2, 4.2, 4.1], "the_whole_molecule": {"vibrations": "estimated", "entropy_of_adsorption_J_per_mol_K_at_400_C_and_1_bar": -163, "desorption": {"log10_prefactor_per_second_at_400_C": 16.4, "arrhenius_activation_energy_eV_at_400_C": {"r²SCAN+rVV10": 0.99, "rev-vdW-DF2": 0.72, "optB88-vdW": 0.92}, "log10_rate_constant_per_second": {"r²SCAN+rVV10": [6.8, 9.0, 10.3], "rev-vdW-DF2": [9.5, 11.1, 12.0], "optB88-vdW": [7.5, 9.5, 10.7], "spread": [2.7, 2.1, 1.7]}}, "log10_share_of_sites_taken_if_it_did_not_react": {"r²SCAN+rVV10": [-2.6, -4.9, -6.2], "rev-vdW-DF2": [-5.3, -6.9, -7.9], "optB88-vdW": [-3.3, -5.3, -6.6], "spread": [2.7, 2.0, 1.7]}}, "reactions": [{"equation": "MoO₂Cl₂ → MoO₂Cl* + Cl*"}, {"equation": "MoO₂Cl₂ → MoO₂Cl₂*, between the inhibitors"}]}}, "run_times": ["annealing of the layer with the learned potential PET-MAD and D3(BJ), 2 runs (230 to 244 atoms): 505 to 510 s each on 16 vCPUs (Intel Xeon).", "search for the precursor's poses on the layer with the learned potential PET-MAD and D3(BJ), 2 runs (235 to 249 atoms): 877 to 901 s each on 16 vCPUs (AMD EPYC).", "search for the precursor's reaction in the layer with the learned potential PET-MAD and D3(BJ), 3 runs (235 to 249 atoms): 3,068 to 4,329 s each on 16 vCPUs (AMD EPYC, Intel Xeon).", "r²SCAN+rVV10 relaxation of a molecule in the DFT code, with the learned potential PET-MAD choosing the steps (5 atoms): 22 s on 8 vCPUs (AMD EPYC).", "r²SCAN+rVV10 single point of a molecule in the DFT code, with a search for lower electronic states (5 atoms): 33 s on 8 vCPUs (AMD EPYC).", "r²SCAN+rVV10 relaxation, with the learned potential PET-MAD choosing the steps, 8 runs (235 to 249 atoms): 381 to 1,752 s each on 32 vCPUs (AMD EPYC, Intel Xeon).", "anneals by molecular dynamics, and relaxations with a learned potential, and not DFT, 5 runs (235 to 249 atoms): 81 to 227 s each on one shared H100.", "r²SCAN+rVV10 single point, with a search for lower electronic states, 10 runs (235 to 249 atoms): 447 to 2,624 s each on 32 vCPUs (AMD EPYC, Intel Xeon).", "r²SCAN+rVV10 relaxation, with the learned potential PET-MAD choosing the steps, 7 runs (230 to 244 atoms): 103 to 1,360 s each on 16 vCPUs (AMD EPYC, Intel Xeon).", "r²SCAN+rVV10 search for a saddle in the DFT code, with the learned potential PET-MAD choosing the steps, 2 runs (235 to 249 atoms): 746 to 1,533 s each on 32 vCPUs (AMD EPYC).", "rev-vdW-DF2 single point, with a search for lower electronic states, 8 runs (235 to 249 atoms): 288 to 1,240 s each on 32 vCPUs (AMD EPYC, Intel Xeon).", "optB88-vdW single point, with a search for lower electronic states, 8 runs (235 to 249 atoms): 406 to 1,628 s each on 32 vCPUs (AMD EPYC, Intel Xeon).", "rev-vdW-DF2 single point of a molecule in the DFT code, with a search for lower electronic states (5 atoms): 16 s on 8 vCPUs (AMD EPYC).", "optB88-vdW single point of a molecule in the DFT code, with a search for lower electronic states (5 atoms): 15 s on 8 vCPUs (AMD EPYC).", "r²SCAN+rVV10 single point, with a search for lower electronic states, 5 runs (230 to 235 atoms): 1,627 to 4,187 s each on 16 vCPUs (AMD EPYC, Intel Xeon).", "r²SCAN+rVV10 held relaxation, with the learned potential PET-MAD choosing the steps (235 atoms): 1,886 s on 16 vCPUs (Intel Xeon).", "r²SCAN+rVV10 held relaxation, with the learned potential PET-MAD choosing the steps (235 atoms): 698 s on 32 vCPUs (AMD EPYC).", "a run of the DFT code that needed more memory (235 atoms): 1,241 s on 16 vCPUs (AMD EPYC).", "r²SCAN+rVV10 search for a saddle in the DFT code, with the learned potential PET-MAD choosing the steps (235 atoms): 915 s on 16 vCPUs (AMD EPYC).", "rev-vdW-DF2 single point, with a search for lower electronic states, 2 runs (230 to 235 atoms): 524 to 697 s each on 16 vCPUs (AMD EPYC).", "optB88-vdW single point, with a search for lower electronic states, 2 runs (230 to 235 atoms): 623 to 873 s each on 16 vCPUs (AMD EPYC)."]}